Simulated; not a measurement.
{"formula": "Cs4PbSn3Cl12", "space_group": "Im-3m", "property": "refractive index and optical absorption", "method": {"name": "r²SCAN+rVV10 by independent particles, moved to HSE06's gap, without excitons, local fields, phonons or spin–orbit coupling", "program": "dft", "known_error": "In our tests on 54 crystals with direct gaps over 1.2 eV, it missed the refractive index measured below the gap by 3% on average, while Abbe numbers were about a quarter too high, and absorption near the edge was often only half the measured."}, "notes": ["The onsets share the error of HSE06's gap. In our tests on 56 compounds of Tl, Pb or Bi, HSE06 without spin–orbit coupling missed the measured gap by 0.5 eV on average, and was usually too wide.", "If this is a halide perovskite, its gap with the coupling is far too narrow: in our tests by 0.5 eV with germanium, and in static cubic cells by 1.1 to 2.1 with tin and 1.5 with lead.", "The remaining notes are on the crystal's structure and ground state.", "Without spin–orbit coupling, the gap in r²SCAN+rVV10 of a compound of Pb, Bi or Po can be far wider than the real one, as it is in PbTe and Bi₂Te₃.", "With spin–orbit coupling a gap in r²SCAN+rVV10 is usually too narrow, so it needn't be nearer the real one than the gap without."], "caution": "Some of these results are doubtful; see the notes after them.", "values": {"refractive_index_at_long_wavelengths": 2.14, "electronic_permittivity": 4.59, "refractive_index_at_589_nm": 2.36, "abbe_number": null, "onset_of_direct_absorption_at_1_per_μm_eV": 1.5, "onset_above_band_gap_eV": 0.02, "onset_of_direct_absorption_at_10_per_μm_eV": 2.52, "direct_absorption_at_589_nm_per_μm": 6.3, "efficiency_of_an_ideal_solar_cell_0.5_μm_thick_by_direct_absorption_percent": 30.9}, "structure": {"cell": {"a": 11.097}, "sites": [["Cs", "8c", 0.25, 0.25, 0.25], ["Pb", "2a", 0, 0, 0], ["Sn", "6b", 0, 0.5, 0.5], ["Cl", "12d", 0.25, 0, 0.5], ["Cl", "12e", 0.2529, 0, 0]], "relaxed_in": "r²SCAN+rVV10", "starting_structure": "a calculated one from the Alexandria database"}, "ground_state": {"method": "r²SCAN+rVV10", "program": "dft", "energy_above_hull_meV_per_atom": 28, "magnetic_order": "none"}, "notes_on_the_results": {"notes": ["Every transition is moved up by 0.35 eV, which makes the least direct gap 1.48 eV, as in HSE06. That is also its band gap. The calculated cell is nearly 4 copies of a smaller one, whose bands it folds together, so the least direct gap here may be an indirect gap of that smaller cell.", "The transition across r²SCAN+rVV10's least direct gap, at H in this cell's folded zone, is allowed: its Kane energy 2|p|²/m is 9.48 eV, as a mean over polarisations. That is summed over the 3 transitions within about 0.03 eV of the lowest.", "Up to 8 eV, the mean ε₂, smoothed by 0.1 eV, has peaks of 4.0 at 3.1 eV, 3.0 at 4.1 eV and 2.9 at 6.2 eV.", "Light of 589 nm lies above the direct gap, so the index there is the real part of a complex one, which we haven't tested and which can change fast with the wavelength. The index rises by 0.0231 from 656 to 486 nm, for an Abbe number of 58.9, which doesn't count, since the crystal absorbs at or near those wavelengths.", "Sunlight (AM1.5G) offers 29.8 mA/cm² above the band gap of 1.48 eV, of which a film 500 nm thick on a mirror, with no reflection at its front, absorbs 28.5. With only the radiative loss of a perfect absorber with that gap, a film's efficiency would be 30.9%.", "Spin–orbit coupling, which is left out, narrows the band gap by 0.65 eV, and may move the onsets by as much. The absorption at 589 nm could then be much stronger. A solar cell's efficiency could be far from this one."]}, "run_times": {"this_property": ["HSE06 single point with band energies (20 atoms, 3×3×3 k-mesh, bands at 1 k-point): 64 s on 16 vCPUs (Intel Xeon).", "r²SCAN+rVV10 single point with independent-particle optics (20 atoms, 3×3×3 k-mesh, 205 bands, k·p interpolation between the k-points): 99 s on 4 vCPUs (Intel Xeon).", "r²SCAN+rVV10 single point with independent-particle optics (20 atoms, 3×3×3 k-mesh, 1 k-point for the optics, 34 empty bands): 51 s on 4 vCPUs (Intel Xeon).", "Together these used 27 vCPU-minutes."]}}